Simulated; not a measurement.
{"formula": "TbO(OH)", "space_group": "P2_1/m", "property": "lattice thermal conductivity", "of": {"temperature_K": 300}, "method": {"name": "the phonons' Boltzmann equation with three-phonon, four-phonon and isotope scattering, and wave-like tunnelling between branches, on forces from r²SCAN", "program": "Our DFT code, phono3py 4.13 and FourPhonon 1.3, with our own scripts for the force constants", "known_error": "In our tests near 300 K, some in PBEsol, crystals that were too anharmonic for this method or had imaginary modes came out at 0.3 to 4 times the measured value."}, "notes": ["The crystal is taken as perfectly ordered, and any mixing of its elements on one kind of site, as in a solid solution, would usually lower the conductivity, and greatly if their masses differ widely.", "An element's sites are numbered in the order in which the structure lists them.", "Wavevectors q are in the reciprocal axes of the conventional cell.", "Our tests of these vibrations against measurement had no crystal with a partly filled 4f shell in the core.", "The remaining notes are on the crystal's structure and ground state.", "Tb is calculated as trivalent, with its 4f electrons held in the core, so their moment and levels are left out. Its PAW file is pslibrary's, regenerated with an added f projector that was set by agreement with VASP.", "Tb's filled 4f level can really lie above the anions' bands, and narrow the gap greatly.", "The gap in r²SCAN is usually too narrow, unless a real 4f level lies inside it."], "caution": "Some of these results are doubtful; see the notes after them.", "structure": {"cell": {"a": 4.314, "b": 3.661, "c": 6.001, "beta": 108.97}, "sites": [["Tb", "2e", 0.1668, 0.25, 0.3104], ["O", "2e", 0.7345, 0.25, 0.4508], ["O", "2e", 0.7489, 0.25, 0.9382], ["H", "2e", 0.5196, 0.25, 0.9221]], "relaxed_in": "r²SCAN", "starting_structure": "a calculated one from the Materials Project"}, "values": {"conductivity_W_per_m_K": null}, "ground_state": {"method": "r²SCAN", "program": "our DFT code", "energy_above_hull_meV_per_atom": 0, "magnetic_order_without_4f_moments": "none"}, "notes_on_the_results": {"notes": ["The conductivity isn't settled, since at 300 K the calculated widths of its phonons are on average 93.8% of their frequencies, counting none as over 100%, and we trust this perturbation theory only up to 8%. Without four-phonon scattering, whose calculated rates are unsure once they are so high, the mean width would be 10.1%. The fitted force constants give no imaginary phonon.", "The solution itself came to 0.40 W/(m K), as a mean over directions. That and the figures below may be far off, and count as no values. In our tests, crystals that were too anharmonic mostly came out at 0.4 to 0.9 times their measured conductivities, but CuI at 4 times. The force constants were fitted to the forces in 178 randomly displaced supercells, with Born charges found by perturbation theory in our DFT code with r²SCAN.", "By direction, the solution came to 0.87 W/(m K) along a, 0.16 along b and 0.20 along c, and its principal values are 0.16, 0.16 and 0.87. The lowest lies 5° from the normal to a and b. These values by direction aren't settled, since the mesh of phonons is too coarse for them.", "The heat capacity is 2.65 MJ/(m³ K). In displacements as large as classical thermal motion's, the cubic forces are 18% of the harmonic ones. The strongest bonds set that figure, which says little of a loosely held atom. Over all the modes, most of which carry little heat, the phonons' widths are on average 93.8% of their frequencies, and would be 10.1% without four-phonon scattering. Four-phonon collisions make 84% of the scattering of those that carry the heat.", "Half of the heat is carried by phonons below 70 cm⁻¹, and nine tenths below 356, in a spectrum that reaches 3810 and whose widest gap runs from 810 to 3790. Half is carried by free paths of over 0.88 nm, in modes that hold 0.27% of the heat capacity. Half is carried by phonons that are faster than 2.5 km/s, and half by those that live longer than 0.47 ps. These medians follow whichever modes still carry the heat, so more scattering can raise them.", "By frequency, in steps of 50 cm⁻¹ from zero, the shares of the heat are 45, 18, 14, 7, 0, 2, 3, 4 and 2%, with 4% above 450. By branch, counted from the lowest at each wavevector, the first 6 carry 28, 20, 23, 5, 1 and 1%, and the other 18 together 21%.", "These are the 8 modes with the largest shares of the heat on this mesh of 1,287 wavevectors, each with its number of equivalent wavevectors, its frequency, speed and lifetime, and their joint share: branch 3 at q = (0, 0, 1/9), ×2, 35 cm⁻¹, 5.3 km/s, 3.0 ps, 18.0%; branch 1 at q = (1/11, 0, 0), ×2, 19 cm⁻¹, 2.6 km/s, 4.8 ps, 7.7%; branch 1 at q = (0, 1/13, 0), ×2, 16 cm⁻¹, 2.4 km/s, 3.6 ps, 5.2%; branch 1 at q = (2/11, 0, 0), ×2, 38 cm⁻¹, 2.5 km/s, 2.7 ps, 2.8%; branch 1 at q = (2/11, 0, −1/9), ×2, 40 cm⁻¹, 2.7 km/s, 1.5 ps, 1.9%; branch 1 at q = (3/11, 0, −2/9), ×2, 60 cm⁻¹, 2.2 km/s, 2.2 ps, 1.5%; branch 2 at q = (2/11, 2/13, −4/9), ×4, 83 cm⁻¹, 2.4 km/s, 0.89 ps, 1.4%; branch 1 at q = (0, 4/13, 0), ×2, 74 cm⁻¹, 2.8 km/s, 1.1 ps, 1.2%. The modes nearest Γ also stand for the longer waves that the mesh misses, so their shares, and those of the lowest frequencies, depend on the mesh. The four-phonon rates are sampled at random, so the lifetime and share of a mode that is scattered mostly that way can be far off.", "It would be the same with one isotope of each element, and the same by relaxation times. Tunnelling between modes gives 86% of it, or 0.34 W/(m K), which is left out of the shares of the heat above. In grains of 100 nm, whose walls scatter every phonon, it is 0.40 W/(m K), or 100% as much. That includes 0.34 W/(m K) of tunnelling, which was calculated again with the walls' scattering added to the modes' widths. Of the heat in those grains, tunnelling aside, half is carried below 76 cm⁻¹ and nine tenths below 360, and the lowest three branches carry 70%. Tunnelling isn't calculated again for the mean value with one isotope of each element, but is held at 0.34 W/(m K). No value is given without four-phonon scattering, since it came out over three times as high or unphysical, as can happen where a mode has almost no three-phonon decay on the mesh.", "By the fitted force constants, the lowest optical mode at Γ is 88 cm⁻¹, moving the atoms mostly along b, with 70% of its kinetic energy on H and 28% on O (27% on O2); and the lowest mode of the waves that double the cell, at q = (0, 0, 1/2), is 57 cm⁻¹, moving the atoms mostly along b, with 88% of its kinetic energy on Tb and 12% on O. A mode can be low because its atoms are heavy, so these shares needn't show which atom is held most loosely.", "At 300 K its phonons are strongly damped. Heat then also shifts their frequencies, which is left out, and can change the value by a third or more. The widths and the four-phonon share may be too high, and the conductivity too low, since the crystal has stiff bonds, with phonons up to 3810 cm⁻¹, and where such bonds swing, as in a molecular ion, this method can overstate four-phonon scattering. The 4f levels of Tb, which scatter phonons and hold heat in a real crystal, are left out. Hydrogen's zero-point motion is large, and its effect on the force constants is left out. In our test, r²SCAN gave LiH 1.5 times its measured conductivity, and NaH 3 times a pressed pellet's.", "In its harmonic spectrum, by frozen waves, a mode at Γ or on the zone's boundary is too soft, beside the calculation's noise, to be sure of its frequency or that it's real."]}, "run_times": {"this_property": ["Drawing of randomly displaced supercells: 1 s on 4 vCPUs (AMD EPYC).", "Our DFT code, r²SCAN single point, 182 runs: from 6 s (24 atoms, 12 k-points) to 22 s (40 atoms, 12 k-points) on 4 vCPUs (AMD EPYC), summing to 33 min.", "Our DFT code, r²SCAN DFPT permittivity and Born charges with their ground state (8 atoms, 96 k-points, 128-point k-mesh for the field's response in a reduced basis, 384-point k-mesh for the sum of the electric susceptibility): 33 s on 16 vCPUs (AMD EPYC).", "phono3py and FourPhonon, phonon Boltzmann transport with three-phonon scattering and randomly sampled four-phonon processes, after a fit of force constants to given forces (8 atoms, 1,287 three-phonon q-points): 4.2 min on 16 vCPUs (Intel Xeon).", "Together these used 3.5 vCPU-hours."]}}